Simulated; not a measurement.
{"material": "amorphous Ti₆₈Nb₁₈Al₁₄ oxide", "nominal_atomic_percent": {"Al": 4.64, "Nb": 5.96, "O": 66.89, "Ti": 22.52}, "how_its_cells_were_made": "The learned potential PET-MAD-S 1.6 cooled 6 melts of about 98 atoms (starting temperature 3000 to 3300 K) at 67 to 73 K/ps, with its pressure corrected to DFT's, to 45% of their starting temperature, and then to 300 K in a few ps. VASP, in r²SCAN+rVV10 without spin, then relaxed each glass's atoms and volume at 0 K. Springs kept the hot anions from pairing. So fast a quench leaves more disorder than a real glass has, and the composition may really crystallise or unmix.", "cells": 6, "density": {"method": "The volume that VASP's r²SCAN+rVV10 gave after the learned potential's quench.", "known_error": "It was 4% from the measured density (root mean square) in 45 oxide glasses and dense films.", "g_per_cm3": 4.05}, "thermal_conductivity": {"method": "Calculated by the harmonic theory of Allen and Feldman, in r²SCAN+rVV10 without spin, by our plane-wave PAW DFT code. That relaxed each cell's atoms again at its volume, to 0.003 eV/Å, and found its force constants by perturbation theory, at 500 eV and Γ. They were interpolated to 4×4×4 wavevectors, with the long-ranged forces of the Born charges. A mode's diffusivity sums its couplings to the others by the heat flux, and we gave that sum's delta function a Gaussian's standard deviation of 1.2 to 1.3 meV, which is four spacings of the lower half of the modes. The modes have Bose–Einstein statistics, and the structure is frozen at every temperature. Anharmonicity, the long free paths of sound waves, any electrons' heat and a film's interfaces are left out.", "known_error": "It usually reads low, and it failed its check on films. For about 55 bulk oxide glasses at room temperature, it gave a median 0.8 of the measured value, and 0.65 to 1.1 for eight in ten. About a quarter of those were measured as diffusivities, which we multiplied by our own heat capacities. For 19 oxide and nitride films the median was 0.8 too, but that range was 0.5 to 1.6, and it predicted the changes between one laboratory's films no better than assuming none. In–Zn and In–Ga–Zn oxides read 0.45 to 0.75, and no oxide of Hf or Zr could be checked. Other temperatures are nearly unchecked, and the cold values can be much lower still, as Si₃N₄'s was at 100 K.", "numerical_tests": "In tests on three to fourteen oxide cells each, other k-points, a higher cutoff or HSE06 moved the value at 300 K by under 2%. Twice the atoms moved Al₂O₃'s by 2%, and SiO₂'s by −1 ± 8%. VASP's force constants, with our own sum, agreed within 3% in two cells.", "cautions": ["Some of these results are doubtful; see the notes after them."], "at_300_k_w_per_m_k": 1.13, "its_standard_error_over_the_cells": 0.02, "by_cell_at_300_k_w_per_m_k": {"1": 1.11, "2": 1.2, "3": 1.14, "4": 1.06, "5": 1.16, "6": 1.14}, "thermal_diffusivity_at_300_k_mm2_per_s": 0.442, "by_temperature_w_per_m_k": {"100 K": 0.502, "150 K": 0.741, "200 K": 0.916, "250 K": 1.04, "300 K": 1.13, "400 K": 1.25, "500 K": 1.32, "600 K": 1.36}, "notes_on_the_results": {"cautions": ["In cell 2, some interpolated modes away from Γ are imaginary, and are left out.", "In cell 5, halving or doubling the Gaussian changes the value at 100 K by 10%."]}}, "minimum_thermal_conductivity": {"method": "Cahill and Pohl's formula, for comparison, with the speeds of sound from Voigt's averages of VASP's r²SCAN+rVV10 elastic constants. For those a learned potential proposed how the ions follow a strain.", "known_error": "For about 75 oxides and nitrides, the value at 300 K was a median 1.0 times the measured one, and 0.7 to 1.6 for eight in ten. Such cells' Young's moduli average about a fifth under the measured ones, so the speeds are probably a tenth low.", "longitudinal_and_transverse_speeds_km_per_s": [6.27, 3.29], "at_300_k_w_per_m_k": 1.2, "at_high_temperature_w_per_m_k": 1.4}, "thermodynamics": {"method": "Our harmonic sums over the same r²SCAN+rVV10 modes of our DFT code, at constant volume.", "known_error": "They weren't checked against measurements. They leave out anharmonicity, expansion, the glass transition and the configurational entropy.", "heat_capacity_j_per_g_k": {"100 K": 0.225, "150 K": 0.367, "200 K": 0.481, "250 K": 0.569, "300 K": 0.634, "400 K": 0.72, "500 K": 0.77, "600 K": 0.8}, "vibrational_entropy_at_300_k_j_per_k_and_mole_of_atoms": 16.9, "zero_point_energy_mev_per_atom": 76.2}, "vibrations": {"method": "Our sums over the same harmonic r²SCAN+rVV10 modes and Allen–Feldman diffusivities of our DFT code, with the cells pooled. A participation ratio is 1 where all atoms share a mode's energy equally.", "known_error": "They weren't checked against measurements. In four cells of various glasses, VASP's wavenumbers agreed within about 5 cm⁻¹ (root mean square). So small a cell describes the lowest band poorly, and overstates a localised mode's participation ratio.", "columns": ["per cent of the modes", "their mean diffusivity in mm²/s", "per cent of the conductivity at 300 K", "their mean participation ratio at Γ", "per cent of the infrared intensity at Γ, by the Born charges of every cell"], "by_wavenumber_per_cm": {"0 to 100": [5.0, 0.841, 13.1, 0.32, 0.8], "100 to 200": [15.1, 0.541, 24.6, 0.42, 5.5], "200 to 300": [17.6, 0.46, 22.6, 0.48, 13.6], "300 to 400": [15.7, 0.395, 15.6, 0.46, 18.5], "400 to 500": [14.0, 0.333, 10.1, 0.41, 19.4], "500 to 600": [12.1, 0.304, 6.8, 0.37, 18.6], "600 to 700": [8.1, 0.278, 3.4, 0.3, 11.4], "700 to 800": [5.3, 0.327, 2.0, 0.28, 5.4], "800 to 900": [4.5, 0.336, 1.4, 0.21, 4.4], "900 to 1000": [2.5, 0.244, 0.5, 0.11, 2.2], "1000 to 1100": [0.2, 0.054, 0.0, 0.03, 0.2]}}, "dielectric_response": {"method": "Perturbation theory in r²SCAN+rVV10 by our DFT code, on a shifted 2×2×2 mesh, with the ions' part from the harmonic modes at Γ. One soft mode can dominate that part in a cell, so these are medians over every cell.", "known_error": "These weren't themselves checked against measurements. In 356 oxide cells both constants were a median 2% above those of a method in VASP, whose static constant erred by about 25% against measured oxides. That one was 1.6 to 1.8 times too high for five of nine films with much La or Zr, and only 0.4 to 0.6 of the four highest measured constants, those of Nb₂O₅, SrTa₂O₆, LaLuO₃ and a bismuth borate.", "electronic_dielectric_constant": 5.14, "static_dielectric_constant": 27.6, "mean_born_charges_e": {"Al": 3.48, "Nb": 6.28, "O": -2.54, "Ti": 5.18}}, "run_times": ["r²SCAN+rVV10 relaxation, perturbation theory with a field and Allen–Feldman sums in our DFT code, 6 runs (96 to 103 atoms): 334 to 472 s each on 16 vCPUs (AMD EPYC)."]}